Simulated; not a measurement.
{"formula": "LaPdCuSb2", "space_group": "P4/nmm", "property": "optical response and colour of a metal", "method": {"name": "r²SCAN", "program": "dft", "known_error": "In our tests on 21 metals, its reflectance near 633 nm missed the measured one by 4 percentage points in the median, but by 19 to 28 in copper, TiN and AuAl₂, and in an earlier test by 38 in VN."}, "notes": ["The spectrum is that of independent particles, without local fields or spin–orbit coupling. The free electrons' damping isn't calculated, but taken as 0.1 eV. The transitions between bands are smeared by 0.1 eV, and their lifetimes, which would smooth peaks and dips, are left out.", "A reflectance is a flat surface's at normal incidence, and the colour is that of its mirror reflection in daylight. They and ε are means over polarisations. The film is free-standing and has that mean ε, and the sunlight is AM1.5G. The sphere is far smaller than the wavelength, and a value for a range is a mean over photon energy.", "r²SCAN puts the filled d bands of Cu too high, so any transitions from them begin too low, in a true metal by some tenths of an eV. r²SCAN misplaces the f levels of La, so the transitions from or to them are unreliable.", "The lowest plasmon is taken as the first energy at which ε₁ rises through zero with an ε₂ under 2, or under 5 if that zero is sharp. The strongest peak of energy loss can lie far higher. Over 8 eV ε₁ often grazes zero, so the plasmon can be many eV wide, and another zero could have counted. Its energy hasn't been tested against measurement."], "structure": {"origin_choice": 2, "cell": {"a": 4.652, "c": 10.363}, "sites": [["La", "2c", 0.25, 0.25, 0.2365], ["Pd", "2a", 0.75, 0.25, 0], ["Cu", "2c", 0.25, 0.25, 0.6246], ["Sb", "2b", 0.75, 0.25, 0.5], ["Sb", "2c", 0.25, 0.25, 0.8677]], "relaxed_in": "r²SCAN", "starting_structure": "a calculated one from the Open Quantum Materials Database"}, "values": {"unscreened_plasma_energy_of_free_electrons_eV": 4.1, "least_unscreened_plasma_energy_over_polarisations_eV": 3.05, "polarisation_of_plasmon_and_onset": "across c", "lowest_plasmon_eV": 13.79, "interband_onset_eV": null, "reflectance_percent": {"450 nm": 52, "550 nm": 51, "633 nm": 54, "650 nm": 54}, "permittivity_at_633_nm": {"ε1": -1.1, "ε2": 19}, "interband_ε2": {"0.5 eV": 70, "0.75 eV": 33, "1 eV": 26, "1.25 eV": 18, "1.5 eV": 20, "2 eV": 18, "3 eV": 12, "5 eV": 7.8}, "plasmonic_quality_−ε1/ε2_at_633_nm": 0.06, "colour_CIELAB": {"L*": 77, "a*": 2, "b*": 0, "C*": 2}, "sunlight_absorbed_by_an_opaque_piece_percent": 43, "daylight_through_a_10_nm_film_percent": 26, "width_of_hyperbolic_range_eV": 0.0, "absorption_of_a_small_sphere_in_water_um2_per_um3": {"400 to 700 nm": 17, "700 to 1350 nm": 6.0}, "mean_interband_ε2_from_800_to_2500_nm": 30}, "ground_state": {"method": "r²SCAN", "program": "dft", "energy_above_hull_meV_per_atom": 46, "magnetic_order": "none"}, "notes_on_the_results": {"notes": ["The free electrons' plasma energy is 4.10 eV (4.5 across c and 3.0 along c). The plasmon is given for light polarised across c, where the crystal conducts best. With the transitions between bands, the lowest plasmon lies at 13.79 eV, where that polarisation's ε₁ rises through zero and ε₂, with the free electrons' part, is 0.85.", "For light polarised across c, the ε₂ of the transitions between bands is already over 1 at 0.3 eV, the lowest energy that is looked at, so no onset is given. A clear window, in which it stays under 1 just above the plasmon, is looked for only where the plasmon lies under 5 eV.", "At 633 nm, by axis, ε is −2.9 + 19i across c and 2.6 + 17i along c. Depending on the polarisation, it reflects 56% across c and 48% along c, a contrast of 8 points.", "The absorption of a small sphere of it in water has no strong, clear peak between 0.5 and 5 eV, but rises to 60 μm² per μm³ by 5 eV. The sphere's plasmon needs ε₁ near −3.5 and a small ε₂.", "From 1.10 eV to 2.70 eV, ε₁ is negative for one polarisation and positive for another, and that is the widest of several such stretches. But to count as hyperbolic it has to be larger in size than ε₂ in both, and no such range is 0.05 eV wide. Within that stretch it comes nearest at 1.17 eV, where ε is −13 + 25i across c and 5.1 + 9.4i along c."]}, "run_times": {"this_property": ["r²SCAN single point with independent-particle optics (10 atoms, 294 k-points, 147-point k-mesh for the optics, 178 bands, k·p interpolation between the k-points): 94 s on 4 vCPUs (AMD EPYC)."]}}